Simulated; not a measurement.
{"formula": "CaNi2In2", "space_group": "C2/m", "property": "relaxed structure and formation energy", "method": {"name": "r²SCAN", "program": "dft", "known_error": "On alloys and other crystals with few anions or none in our tests, it missed measured formation enthalpies by 0.05 eV per atom and volumes by 1.5% on average. Its competing phases and elements may have used any of our builds. Put on one zero, their energies agreed within 0.13 meV per atom in nine of ten, but about one magnetic run in fifty ended in another state."}, "notes": ["A learned potential took the relaxation's first steps, and DFT finished it. No distortion of lower symmetry was looked for, except any that an order of spins or orbitals brings, so the crystal may be unstable against one.", "The hull is built from a list of measured and predicted phases of these elements, in the same method. Most of those were relaxed by a learned potential and then loosely by DFT, which in a few left the potential's cell as it was.", "In our tests the cohesive energies of 22 transition metals missed by 0.4 eV per atom on average, and a compound carries its elements' errors in proportion.", "The states at the Fermi level are averaged over about 0.1 eV.", "The formation energy is relative to fcc Ca, ferromagnetic fcc Ni and tetragonal In.", "Our list of phases has no other structure of this formula, so none was compared."], "values": {"formation_energy_eV_per_atom": -0.293, "energy_above_hull_meV_per_atom": 64, "cohesive_energy_eV_per_atom": 3.53, "band_gap_eV": 0.0, "states_at_fermi_level_per_eV_per_atom": 0.58, "unenhanced_sommerfeld_coefficient_mJ_per_K2_per_mol_of_atoms": 1.36, "density_g_per_cm3": 6.41, "volume_Å3_per_atom": 20.05, "magnetic_order": "none", "dimensions_of_bonding": 3, "is_polar": false, "nearest_neighbours_Å": {"Ni–Ni": 2.39, "Ni–In": 2.62, "Ca–Ni": 2.91}, "neighbours": {"Ca": "6 Ni (2 at 2.91 and 4 at 3.09 Å) and 8 In (4 at 3.53 and 4 at 3.57 Å)", "Ni": "2 Ni at 2.39 Å, 4 In (3 at 2.62 and 1 at 2.64 Å) and 3 Ca (1 at 2.91 and 2 at 3.09 Å)", "In": "4 Ni (3 at 2.62 and 1 at 2.64 Å), 3 In (1 at 3.02 and 2 at 3.08 Å) and 4 Ca (2 at 3.53 and 2 at 3.57 Å)"}, "lowest_mixture_of_other_formulas": [{"formula": "CaIn2", "space_group": "P6_3/mmc", "share_of_atoms": 0.6, "formation_energy_eV_per_atom": -0.594, "structure_is_from": "the Materials Project"}, {"formula": "Ni", "share_of_atoms": 0.4}], "energy_above_that_mixture_meV_per_atom": 64}, "structure": {"cell": {"a": 10.238, "b": 4.035, "c": 4.997, "beta": 103.76}, "sites": [["Ca", "2a", 0, 0, 0], ["Ni", "4i", 0.2652, 0, 0.8824], ["In", "4i", 0.3481, 0, 0.4208]], "relaxed_in": "r²SCAN", "before_relaxation": {"source": "a calculated one from the Alexandria database", "space_group": "C2/m", "cell": {"a": 10.416, "b": 4.015, "c": 5.082, "beta": 103.92}, "sites": [["Ca", "2a", 0, 0, 0], ["Ni", "4i", 0.2682, 0, 0.8825], ["In", "4i", 0.3504, 0, 0.423]]}}, "notes_on_the_results": {"notes": ["No lower state came from starting with parallel or opposed spins."]}, "run_times": {"relaxation_and_ground_state": ["The learned potential PET-OMat, first guess at the structure, which DFT may not use (5 atoms): 12 s on 4 vCPUs (AMD EPYC).", "r²SCAN single point, 9 runs (5 atoms): from 7 s (360 k-points, light settings) to 19 s (960 k-points) on 4 vCPUs (AMD EPYC), summing to 1.8 min.", "r²SCAN single point, 4 runs (10 atoms, spin-polarised, light settings): from 7 s to 9 s (both of those: 180 k-points) on 16 vCPUs (AMD EPYC), summing to 30 s.", "r²SCAN relaxation, 2 runs (5 atoms): 4 s (360 k-points, 5 steps) and 12 s (960 k-points, 4 steps) on 16 vCPUs (AMD EPYC).", "r²SCAN single point with band energies (5 atoms, 480 k-points, bands at 660 k-points): 10 s on 16 vCPUs (AMD EPYC).", "Together these used 23 vCPU-minutes."]}}